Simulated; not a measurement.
{"formula": "PbPdNpSe3", "space_group": "P2_1/m", "property": "Bader charges", "method": {"name": "r²SCAN+rVV10, with Bader's analysis of the density", "program": "our DFT code", "known_error": "In our tests on over 100 crystals, our DFT code's and VASP's mean charges of an element differed by 0.01 e in the median, and by about 0.3 e at most, in perchlorates, where our DFT code's match a calculation with all the electrons."}, "notes": ["Sites are numbered by element in the order of the structure's list, and are given only where an element's atoms differ by 0.05 e or more.", "A Bader charge is not an oxidation state: in a salt it's usually smaller, and in an alloy it also counts how the atoms share the space.", "Our own script averages the atoms' charges, and gives any maximum of the density on a bond between two like atoms of a non-metal or metalloid to those atoms.", "Electrons between the atoms, as in an electride, count as an atom's unless the density has a maximum there.", "The values leave out spin–orbit coupling.", "The remaining notes are on the crystal's structure and ground state.", "A partly filled 5f shell has several states in r²SCAN, and a calculation can end in one that is up to 0.1 eV per atom above the lowest, with another gap and another ranking of the magnetic orders. In our tests, r²SCAN's volumes for metals with moments on uranium, plutonium or americium ran from 6% too small to 15% too large.", "The ground state's moments on neptunium are the spins alone, without the orbital moments that spin–orbit coupling brings. The real moments on neptunium, and their order, may be quite different, and in many such metals they vanish.", "DFT can miss strong correlation in the 5f bands of neptunium, so the real states at the Fermi level may be quite different.", "r²SCAN+rVV10 can give a metal moments that are too large, or that the real one lacks, and can choose the wrong order."], "caution": "The crystal's structure or ground state is in some doubt; see the notes after the results.", "values": {"mean_charges_e": {"Pb": 0.99, "Pd": -0.09, "Np": 1.8, "Se": -0.9}, "charges_of_unlike_sites_e": {"Se1": -1.0, "Se2": -1.08, "Se3": -0.62}, "mean_basin_volumes_Å3": {"Pb": 24.8, "Pd": 18.8, "Np": 20.6, "Se": 29.9}}, "structure": {"cell": {"a": 8.427, "b": 4.148, "c": 9.102, "beta": 104.71}, "sites": [["Pb", "2e", 0.1742, 0.25, 0.2387], ["Pd", "2e", 0.1048, 0.25, 0.5394], ["Np", "2e", 0.6775, 0.25, 0.1747], ["Se", "2e", 0.097, 0.25, 0.8584], ["Se", "2e", 0.5666, 0.25, 0.8453], ["Se", "2e", 0.7379, 0.25, 0.4885]], "relaxed_in": "r²SCAN+rVV10", "starting_structure": "a calculated one from the Alexandria database"}, "ground_state": {"method": "r²SCAN+rVV10", "program": "our DFT code", "energy_above_hull_meV_per_atom": null, "magnetic_order": "antiferromagnetic"}, "notes_on_the_results": {"notes": ["The remaining notes are on the crystal's structure and ground state.", "The crystal's relaxation moved far from the starting structure.", "The crystal's strongest bonds, judged by their lengths, formed layers before its relaxation, and now form a three-dimensional network.", "In its magnetic order, a distortion strains the crystal by up to 0.2% and shifts atoms by up to 0.01 Å, which is averaged out in the structure that is given.", "The ground state's bands, in r²SCAN+rVV10, touch or overlap only slightly, and that functional can close a real gap."]}, "run_times": {"this_property": ["Our DFT code, r²SCAN+rVV10 single point with Bader charges, with its SCF unconverged (24 atoms, 150 k-points, spin-polarised): 12 min on 16 vCPUs (Intel Xeon).", "Our DFT code, r²SCAN+rVV10 single point with Bader charges (24 atoms, 150 k-points, spin-polarised): 36 min on 32 vCPUs (Intel Xeon).", "Together these used 22 vCPU-hours."]}}